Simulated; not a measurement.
{"title": "SnCl₄(g) + H* → SnCl₃* + HCl(g), at a surface Ge atom on H-covered Ge(001)-2×1", "sort": "exchange with a surface group", "process": "epitaxy on Ge from the vapour, or its doping, pretreatment or contamination", "equation": "SnCl₄(g) + H* → SnCl₃* + HCl(g)", "surface": "H-covered Ge(001)-2×1: rows of dimers, eight to a cell. Each dangling bond bears H. The site is a surface Ge atom. In the equation, * marks a group on the surface.", "molecules": ["tin tetrachloride"], "series": [{"series": "exchange with a surface group, as the reaction changes (crystal: Ge; face: (001)-2×1; cover of the other sites: H; at a surface Ge atom)", "what_changes": "the reaction", "here": "SnCl₄(g) + H* → SnCl₃* + HCl(g)"}, {"series": "exchange with a surface group, as the crystal changes (reaction: SnCl₄(g) + H* → SnCl₃* + HCl(g); face: (001)-2×1; cover of the other sites: H)", "what_changes": "the crystal", "here": "Ge, at a surface Ge atom"}, {"series": "exchange with a surface group, as the face changes (reaction: SnCl₄(g) + H* → SnCl₃* + HCl(g); crystal: Ge; cover of the other sites: H; at a surface Ge atom)", "what_changes": "the face", "here": "(001)-2×1"}, {"series": "exchange with a surface group, as the site's atoms change (reaction: SnCl₄(g) + H* → SnCl₃* + HCl(g); crystal: Ge; face: (001)-2×1; cover of the other sites: H)", "what_changes": "the site's atoms", "here": "at a surface Ge atom"}], "method": {"slab": "The slab has 7 atomic layers, and was built at the bulk's r²SCAN+rVV10 lattice constants. Its lowest two layers are held, as is the underside's ending of H. The top's reconstruction and cover were chosen, and weren't tested against others. For this record DFT relaxed all but the 64 held atoms of the slab's 160 (Ge₁₁₂H₄₈), in a periodic cell of 16.00 by 16.00 Å at 90° (2.56 nm²) that is 27.5 Å high.", "dft": "Plane-wave PAW DFT in our DFT code, with a cutoff of 510 eV (around which the plane waves fade out), the single k-point (0.25, 0.25), Gaussian smearing of 0.02 eV and a dipole correction. Each gas is one molecule in a box, at the same cutoff. Structures were converged on r²SCAN+rVV10's own forces, to 0.03 eV/Å unless a doubt says otherwise, by our optimiser, in which a learned potential only chooses the next point. Each energy is then a single point with a search for lower electronic states, magnetic ones included. The values in HSE06-D3(BJ), rev-vdW-DF2, RPBE and ωB97M-V are such single points on r²SCAN+rVV10's structures, and not those methods' own minima or saddles. RPBE has no dispersion term, so can put a state that dispersion binds, as it does a large adsorbed molecule, far too high.", "search": "Paths were searched with the potential PET-MAD (PET-MAD-S 1.6, learned from r²SCAN without spin), with D3(BJ) added. From 1 choice of reacting atoms it relaxed 336 poses with the bonds half made, tried to climb from 48 of them to saddles, and drove the bonds from 30 other starts, and found 30 paths, repeats included. 2 of the lowest paths were then tried in DFT. A path, or another reaction altogether, may exist.", "zero_point_terms": "They are harmonic, from the vibrations of 11 atoms at and around the reacting bonds, with all the others held. Each is for r²SCAN+rVV10's own states, and needn't suit a method whose value is between others.", "warnings": "The optimiser's points go through the program's interface for dynamics, which can warn of a trajectory's energy whenever the search jumps to an unrelated structure. A real change of electronic state at a given structure shows against its single point, and is then listed as a doubt."}, "known_errors": ["This sort of step hasn't been checked against measurements. Where 17 of our saddles' energies from the gas were set against experiments, mostly for small molecules on silicon and metals, r²SCAN+rVV10 was off by 0.38 eV on average (70% of their mean size), and too low in 16. On the same structures the error was 0.30 eV (55%) in rev-vdW-DF2, 0.28 eV (51%) in RPBE.", "In 94 random steps of this kind, a second search with two to four times the tries found a path more than 0.1 eV lower, or one with no barrier, in 6, where barriers averaged 1.0 eV. Six slower ones hadn't ended, and neither search can find a mechanism that wasn't among its routes.", "On our structures, mostly of non-metals, VASP's single points repeated 133 of r²SCAN+rVV10's barriers to 0.008 eV on average (1% of their mean size), and 159 reaction energies to 0.012 eV (1%). A finer k-mesh moved such values by under 0.01 eV on average (under 1%), and by 0.17 eV at most.", "Energies are electronic ones, extrapolated to no smearing, with no zero-point, thermal or entropy terms and no spin–orbit coupling. They hold for this slab and coverage, and the slab's size wasn't varied for this case."], "reacting_bonds": {"where_the_product's_search_began": "the two bonds swap partners", "bonds_to_form": ["Sn161–Ge11", "Cl162–H159"], "bonds_to_break": ["Sn161–Cl162", "Ge11–H159"]}, "outcome": "No path for this step was found, so the barrier is unknown. One search ended thus: “It reacted in another way first.” The product is the lowest that a separate search with the potential found, relaxed by DFT.", "values": [{"quantity": "barrier", "definition": "No path was found.", "eV": null}, {"quantity": "adsorption energy", "definition": "The energy of the adsorbed complex less that of the reactants apart. It's negative where the gas binds, before it reacts. Only places near the reacting sites were searched.", "eV": {"r²SCAN+rVV10": -0.45, "HSE06-D3(BJ)": -0.64, "rev-vdW-DF2": -0.38, "RPBE": 0.47}, "agreement": "The slab's 3 methods with dispersion agree on the sign, and span 0.26 eV, or 58% of r²SCAN+rVV10's value. RPBE, without dispersion, has the opposite sign to r²SCAN+rVV10.", "zero_point_term_to_add_eV": {"r²SCAN+rVV10": 0.01}}, {"quantity": "reaction energy", "definition": "The energy of the products apart less that of the reactants apart. It's negative where the step releases energy.", "eV": {"r²SCAN+rVV10": -0.56, "HSE06-D3(BJ)": -0.86, "rev-vdW-DF2": -0.65, "RPBE": -0.06, "ωB97M-V": -0.61}, "agreement": "The slab's 4 methods with dispersion agree on the sign, and span 0.30 eV, or 54% of r²SCAN+rVV10's value. RPBE, without dispersion, has the same sign as r²SCAN+rVV10.", "zero_point_term_to_add_eV": {"r²SCAN+rVV10": -0.04}}], "states": {"about": "All of these are r²SCAN+rVV10's, unless a key names another method. An atom's number is its place in the cell, and a bonded neighbour is any atom within about 1.3 times the sum of the covalent radii, which at a saddle can be a mere contact. Energies count from the surface before the step, with any arriving gas far away. Stiff vibrations are the harmonic ones above 1300 cm⁻¹, of the atoms around the reacting bonds alone. Bader's charges are left out where their basins were doubtful, and on a slab with covalent bonds between like atoms, where their signs can mislead. Löwdin's are on another scale, and are too positive by the electrons that their orbitals miss, as their mean shows. A slab's gap and edges are those of the whole thin slab at its k-points, surface states and underside included, so they aren't the material's own. Those points omit Γ, so they can overstate even the slab's gap, and serve only to compare states. Where a molecule has no bound empty level, its LUMO is a state of its box. The dipole is the whole cell's, and is positive where its positive end is on top.", "in_order": [{"state": "the surface before the step", "is": "a minimum", "lengths_Å": {"Ge11–H159": 1.54}, "stiff_vibrations_per_cm": [2048, 2054], "bonded_neighbours_Å": {"Ge11": "H159 1.54, Ge23 2.45, Ge27 2.45, Ge12 2.50", "H159": "Ge11 1.54"}, "loewdin_charges_e": {"Ge11": 0.1, "H159": -0.02, "mean of all atoms": 0.03}, "gap_eV": {"r²SCAN+rVV10": 1.78, "HSE06-D3(BJ)": 2.17}, "band_edges_from_the_vacuum_eV": {"r²SCAN+rVV10": {"highest_filled": -5.12, "lowest_empty": -3.34}, "HSE06-D3(BJ)": {"highest_filled": -5.29, "lowest_empty": -3.12}}, "dipole_e_Å": 0.2}, {"state": "the arriving gas", "is": "a molecule of SnCl₄", "lengths_Å": {"Sn161–Cl162": 2.29}, "bonded_neighbours_Å": {"Sn161": "Cl162 2.29, Cl165 2.30, Cl163 2.30, Cl164 2.30", "Cl162": "Sn161 2.29"}, "loewdin_charges_e": {"Sn161": 1.33, "Cl162": -0.27, "mean of all atoms": 0.05}, "homo_lumo_gap_eV": {"r²SCAN+rVV10": 4.75, "HSE06-D3(BJ)": 5.72}}, {"state": "the adsorbed complex", "is": "a minimum off the path, the lowest that was found with the gas whole, which may lie at another site", "energy_eV": -0.45, "lengths_Å": {"Sn161–Cl162": 2.3, "Sn161–H159": 2.94, "Sn161–H154": 2.96}, "stiff_vibrations_per_cm": [2038, 2054], "bonded_neighbours_Å": {"H154": "Ge10 1.54", "H159": "Ge11 1.54", "Sn161": "Cl164 2.30, Cl163 2.30, Cl162 2.30, Cl165 2.30", "Cl162": "Sn161 2.30"}, "loewdin_charges_e": {"H154": -0.06, "H159": -0.06, "Sn161": 1.3, "Cl162": -0.26, "mean of all atoms": 0.03}, "gap_eV": {"r²SCAN+rVV10": 1.13, "HSE06-D3(BJ)": 1.61}, "dipole_e_Å": 0.11}, {"state": "the surface after the step", "is": "a minimum", "lengths_Å": {"Sn161–Ge11": 2.62}, "stiff_vibrations_per_cm": [2064], "bonded_neighbours_Å": {"Ge11": "Ge23 2.45, Ge27 2.45, Ge12 2.50, Sn161 2.62", "Sn161": "Cl165 2.34, Cl164 2.36, Cl163 2.36, Ge11 2.62"}, "loewdin_charges_e": {"Ge11": -0.08, "Sn161": 1.02, "mean of all atoms": 0.03}, "gap_eV": {"r²SCAN+rVV10": 1.77, "HSE06-D3(BJ)": 2.16}, "band_edges_from_the_vacuum_eV": {"r²SCAN+rVV10": {"highest_filled": -5.53, "lowest_empty": -3.76}, "HSE06-D3(BJ)": {"highest_filled": -5.71, "lowest_empty": -3.55}}, "dipole_e_Å": -0.39}, {"state": "the leaving gas", "is": "a molecule of HCl", "lengths_Å": {"Cl162–H159": 1.28}, "stiff_vibrations_per_cm": [2972], "bonded_neighbours_Å": {"H159": "Cl162 1.28", "Cl162": "H159 1.28"}, "loewdin_charges_e": {"H159": 0.28, "Cl162": -0.19, "mean of all atoms": 0.05}, "homo_lumo_gap_eV": {"r²SCAN+rVV10": 7.77, "HSE06-D3(BJ)": 8.29}}]}, "structures": {"about": "Positions in Å of the reacting groups and the atoms that hold them, with the vacuum along +z. The slab is periodic in its plane, so two bonded atoms may be printed a cell apart. The minima and saddles are r²SCAN+rVV10's.", "the surface before the step": "Ge11 8.75 8.00 15.33; Ge12 11.25 8.00 15.33; Ge23 8.12 6.00 14.07; Ge27 8.12 10.00 14.07; H159 8.22 8.00 16.77", "the surface after the step": "Ge11 8.79 8.00 15.20; Ge12 11.29 8.00 15.33; Ge23 8.11 5.96 14.04; Ge27 8.11 10.04 14.04; Sn161 7.53 8.00 17.49; Cl163 6.06 9.85 17.62; Cl164 6.07 6.16 17.64; Cl165 8.69 8.02 19.52"}, "run_times": ["relaxations with the learned potential PET-MAD and D3(BJ) (160 atoms): 31 s on 8 vCPUs (AMD EPYC).", "search for the step's paths with the learned potential PET-MAD and D3(BJ), 2 runs (165 atoms): 3,839 to 7,169 s each on 16 vCPUs (AMD EPYC, Intel Xeon).", "r²SCAN+rVV10 relaxation in our DFT code, with the learned potential PET-MAD choosing the steps, 8 runs (160 to 165 atoms): 102 to 330 s each on 16 vCPUs (AMD EPYC, Intel Xeon).", "r²SCAN+rVV10 single point in our DFT code, with a search for lower electronic states, 8 runs (160 to 165 atoms): 247 to 855 s each on 16 vCPUs (AMD EPYC, AMD EPYC 9755, Intel Xeon).", "r²SCAN+rVV10 relaxation of a molecule in our DFT code, with the learned potential PET-MAD choosing the steps, 2 runs (2 to 5 atoms): 12 to 16 s each on 8 vCPUs (AMD EPYC).", "r²SCAN+rVV10 single point of a molecule in our DFT code, with a search for lower electronic states, 2 runs (2 to 5 atoms): 16 to 22 s each on 8 vCPUs (AMD EPYC, AMD EPYC 9755).", "r²SCAN+rVV10 search for saddles and their ends in our DFT code, with the learned potential PET-MAD choosing the steps, 2 runs (165 atoms): 10,656 to 26,645 s each on 16 vCPUs (AMD EPYC, Intel Xeon).", "search for the lowest product with the learned potential PET-MAD and D3(BJ) (165 atoms): 450 s on 16 vCPUs (AMD EPYC).", "rev-vdW-DF2 single point of a molecule in our DFT code, with a search for lower electronic states, 2 runs (2 to 5 atoms): 14 to 15 s each on 8 vCPUs (AMD EPYC).", "RPBE single point of a molecule in our DFT code, with a search for lower electronic states, 2 runs (2 to 5 atoms): 5 to 8 s each on 8 vCPUs (AMD EPYC, AMD EPYC 9755).", "HSE06-D3(BJ) single point of a molecule in our DFT code, with a search for lower electronic states, 2 runs (2 to 5 atoms): 12 to 21 s each on 8 vCPUs (AMD EPYC, AMD EPYC 9755).", "ωB97M-V single point of a molecule in our DFT code, with a search for lower electronic states, 2 runs (2 to 5 atoms): 43 to 60 s each on 8 vCPUs (AMD EPYC, AMD EPYC 9755).", "rev-vdW-DF2 single point in our DFT code, with a search for lower electronic states, 4 runs (160 to 165 atoms): 142 to 290 s each on 16 vCPUs (AMD EPYC, Intel Xeon).", "RPBE single point in our DFT code, with a search for lower electronic states, 4 runs (160 to 165 atoms): 141 to 652 s each on 16 vCPUs (AMD EPYC, Intel Xeon).", "HSE06-D3(BJ) single point in our DFT code, with a search for lower electronic states (160 atoms): 40 s on one H200.", "ωB97M-V single point in our DFT code, with a search for lower electronic states (160 atoms): 113 s on one H200.", "HSE06-D3(BJ) single point in our DFT code, with a search for lower electronic states, 3 runs (163 to 165 atoms): 43 to 49 s each on one H100.", "ωB97M-V single point in our DFT code, with a search for lower electronic states (163 atoms): 137 s on one H100.", "r²SCAN+rVV10 force constants by finite differences in our DFT code, 4 runs (160 to 165 atoms): 910 to 5,483 s each on 16 vCPUs (AMD EPYC, Intel Xeon).", "r²SCAN+rVV10 force constants by finite differences in our DFT code, 2 runs (2 to 5 atoms): 31 to 138 s each on 8 vCPUs (AMD EPYC)."]}